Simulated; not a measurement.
{"formula": "CaSn2I6", "space_group": "R-3m", "property": "band gap", "method": {"name": "HSE06, without phonons or spin–orbit coupling, but for the values that name the coupling", "program": "dft", "known_error": "In our tests on 31 oxides and halides of Zn, Cd, Ga, In, Ge, Sn or Sb, HSE06's gap was nearly always narrower than the measured one, by 0.55 eV on average."}, "notes": ["The change that spin–orbit coupling makes to the gap is from HSE06 made self-consistent with it.", "If this is a halide perovskite, its gap with the coupling is far too narrow: in our tests by 0.5 eV with germanium, and in static cubic cells by 1.1 to 2.1 with tin and 1.5 with lead."], "structure": {"cell": {"a": 4.473, "c": 63.27}, "sites": [["Ca", "3a", 0, 0, 0], ["Sn", "6c", 0, 0, 0.4444], ["I", "6c", 0, 0, 0.0817], ["I", "6c", 0, 0, 0.1928], ["I", "6c", 0, 0, 0.3054]], "relaxed_in": "r²SCAN+rVV10", "starting_structure": "a calculated one, made by putting other elements into a structure from the Materials Project or the Crystallography Open Database and relaxing it with the learned potential PET-OMat"}, "values": {"band_gap_eV": 2.54, "gap_type": "direct", "valence_top_at": "Γ", "conduction_bottom_at": "Γ", "least_direct_gap_eV": 2.54, "band_gap_with_spin_orbit_eV": 2.32, "least_direct_gap_with_spin_orbit_eV": 2.32}, "ground_state": {"method": "r²SCAN+rVV10", "program": "dft", "energy_above_hull_meV_per_atom": 1, "band_gap_eV": 2.17, "band_gap_with_spin_orbit_eV": 1.97, "magnetic_order": "none"}, "run_times": {"this_property": ["HSE06 single point with band energies, 2 runs (9 atoms): 10 s (16 k-points, bands at 1 k-point) and 30 s (25 k-points, bands at 3 k-points) on 16 vCPUs.", "HSE06+SOC single point with band energies (9 atoms, 16 k-points, bands at 1 k-point): 77 s on 32 vCPUs (Intel Xeon).", "Together these used 52 vCPU-minutes."]}}